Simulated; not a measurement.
{"material": "amorphous B₇₀N₃₀ at 2.633 g/cm³", "nominal_atomic_percent": {"B": 70.0, "N": 30.0}, "how_its_cells_were_made": "Learned potentials (NEPs) cooled 6 melts of about 100 atoms (starting temperature 4000 K) at 8.7 to 8.8 K/ps, at the stated density. Of several coolings of each, the amorphous one of lowest energy was annealed by the learned potential PET-MAD. The amorphous ones were 3 from NEP89. VASP, in r²SCAN+rVV10 without spin, then relaxed each glass's atoms at 0 K. Springs hindered gas molecules from forming while it was hot. The density is an input. So fast a quench leaves far more dangling bonds than a real film has, and the composition may really crystallise or unmix.", "cells": 3, "density": {"method": "It's an input.", "g_per_cm3": 2.63}, "pressure": {"method": "The static pressure at that density, in r²SCAN+rVV10 by our DFT code.", "known_error": "It was within 1.5 GPa of VASP's in 19 films. It depends on the quench, and isn't a prediction of a deposited film's stress.", "gpa": -1.0}, "thermal_conductivity": {"method": "Calculated by the harmonic theory of Allen and Feldman, in r²SCAN+rVV10 without spin, by our plane-wave PAW DFT code. That relaxed each cell's atoms again at its volume, to 0.003 eV/Å, and found its force constants by perturbation theory, at 500 eV and the k-point (¼, ¼, ¼). They were interpolated to 4×4×4 wavevectors, with the long-ranged forces of the Born charges. Those forces are left out in cell 3, where the filled and empty levels at that k-point, which may be a defect's, lie within 0.5 eV, and the levels there are smeared by 0.05 eV. A mode's diffusivity sums its couplings to the others by the heat flux, and we gave that sum's delta function a Gaussian's standard deviation of 2.3 meV, which is four spacings of the lower half of the modes. The modes have Bose–Einstein statistics, and the structure is frozen at every temperature. Anharmonicity, the long free paths of sound waves, any electrons' heat and a film's interfaces are left out.", "known_error": "It failed its check, and can read far too low. For 17 films of silicon nitride, silicon and carbon at room temperature, it gave a median 0.7 of the measured value, and 0.4 to 1.0 for eight in ten. It told them apart no better than one constant does. Hydrogenated silicon came out at a third of the measured value, and a bulk diamond-like carbon at under a tenth. Three carbon films read 0.8 to 1.5 at room temperature, and 0.4 to 0.9 at 100 K.", "numerical_tests": "In tests on ten networks' cells, more k-points moved the value at 300 K by 1% or less, and the Born charges' forces by up to 3%. Twice the atoms raised silicon's by 11%. VASP's force constants, with our own sum, agreed within about 1% in one cell.", "cautions": ["Some of these results are doubtful; see the notes after them."], "at_300_k_w_per_m_k": 1.77, "its_standard_error_over_the_cells": 0.01, "by_cell_at_300_k_w_per_m_k": {"1": 1.76, "2": 1.78, "3": 1.79}, "thermal_diffusivity_at_300_k_mm2_per_s": 0.708, "by_temperature_w_per_m_k": {"100 K": 0.452, "150 K": 0.837, "200 K": 1.21, "250 K": 1.52, "300 K": 1.77, "400 K": 2.13, "500 K": 2.36, "600 K": 2.5}, "notes_on_the_results": {"cautions": ["In cell 3, halving or doubling the Gaussian changes the value at 300 K by 10%.", "In every cell, halving or doubling the Gaussian changes the value at 100 K by 22 to 32%."]}}, "minimum_thermal_conductivity": {"method": "Cahill and Pohl's formula, for comparison, with the speeds of sound from Voigt's averages of VASP's r²SCAN+rVV10 elastic constants. For those a learned potential proposed how the ions follow a strain.", "known_error": "For 17 films, the value at 300 K was a median 0.75 of the measured one, and 0.55 to 1.5 for eight in ten. It told them apart no better than one constant does.", "longitudinal_and_transverse_speeds_km_per_s": [12.7, 7.74], "at_300_k_w_per_m_k": 1.9, "at_high_temperature_w_per_m_k": 4.1}, "thermodynamics": {"method": "Our harmonic sums over the same r²SCAN+rVV10 modes of our DFT code, at constant volume.", "known_error": "They weren't checked against measurements. They leave out anharmonicity, expansion, the glass transition and the configurational entropy.", "heat_capacity_j_per_g_k": {"100 K": 0.134, "150 K": 0.323, "200 K": 0.541, "250 K": 0.757, "300 K": 0.952, "400 K": 1.26, "500 K": 1.48, "600 K": 1.63}, "vibrational_entropy_at_300_k_j_per_k_and_mole_of_atoms": 6.6, "zero_point_energy_mev_per_atom": 134.0}, "vibrations": {"method": "Our sums over the same harmonic r²SCAN+rVV10 modes and Allen–Feldman diffusivities of our DFT code, with the cells pooled. A participation ratio is 1 where all atoms share a mode's energy equally.", "known_error": "They weren't checked against measurements. In four cells of various glasses, VASP's wavenumbers agreed within about 5 cm⁻¹ (root mean square). So small a cell describes the lowest band poorly, and overstates a localised mode's participation ratio.", "columns": ["per cent of the modes", "their mean diffusivity in mm²/s", "per cent of the conductivity at 300 K", "their mean participation ratio at Γ", "per cent of the infrared intensity at Γ, by the Born charges of cells 1 and 2"], "by_wavenumber_per_cm": {"0 to 100": [0.2, 5.839, 4.1, 0.06, 0.1], "100 to 200": [2.5, 1.794, 13.2, 0.3, 1.3], "200 to 300": [5.6, 0.977, 15.3, 0.42, 2.1], "300 to 400": [8.3, 0.81, 16.7, 0.46, 2.6], "400 to 500": [10.4, 0.713, 16.1, 0.5, 3.2], "500 to 600": [12.0, 0.616, 13.4, 0.51, 3.7], "600 to 700": [12.0, 0.545, 9.8, 0.52, 5.8], "700 to 800": [10.4, 0.462, 5.7, 0.46, 6.1], "800 to 900": [9.0, 0.354, 2.9, 0.38, 7.8], "900 to 1000": [8.7, 0.259, 1.6, 0.32, 11.9], "1000 to 1100": [7.8, 0.166, 0.7, 0.26, 14.4], "1100 to 1200": [6.3, 0.128, 0.3, 0.2, 14.3], "1200 to 1300": [3.4, 0.082, 0.1, 0.11, 10.7], "1300 to 1400": [2.2, 0.066, 0.0, 0.07, 10.3], "1400 to 1500": [1.1, 0.065, 0.0, 0.06, 5.7], "1500 to 1600": [0.1, 0.0, 0.0, 0.02, 0.0]}}, "notes_on_the_results": {"remarks": ["3 of the 6 melts ended with crystallites or stacked layers, and are left out."]}, "run_times": ["r²SCAN+rVV10 relaxation, perturbation theory with a field and Allen–Feldman sums in our DFT code, 2 runs (100 atoms): 374 to 387 s each on 16 vCPUs (AMD EPYC).", "r²SCAN+rVV10 relaxation, perturbation theory and Allen–Feldman sums in our DFT code (100 atoms): 294 s on 16 vCPUs (AMD EPYC)."]}